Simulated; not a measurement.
{"formula": "TbIrGe2", "space_group": "Immm", "property": "surface energy and work function", "of": {"face": "(1 0 3)", "termination": "TbGe2, with 2 Ge at 0.41 Å beneath it as cut"}, "method": {"name": "r²SCAN on a slab", "program": "our DFT code", "known_error": "In our r²SCAN tests, work functions were 0.2 eV too low on average and up to 0.7 (37 faces of 16 crystals), and five elements' mean surface energies within 21% of measurement; compounds' are untested."}, "notes": ["The surface stress is rough: in our test on one face of a metal, it went from 0.8 to 1.9 N/m with the mesh and the thickness.", "The cut breaks 19.8 Tb–Ge (2.94 to 3.38 Å), 8.8 Tb–Ir (3.17 to 3.23 Å), 4.4 Ir–Ge (2.46 Å) and 2.2 Ge–Ge (2.47 to 2.49 Å) bonds per nm², for the two new faces together.", "The slab is bare and stoichiometric. A learned potential (PET-OMat) chose its cut and starting positions, from which r²SCAN relaxed it, with its middle held. A reconstruction may have been missed, and no other thickness was tried.", "The values leave out spin–orbit coupling.", "The remaining notes are on the crystal's structure and ground state.", "Tb is calculated as trivalent, with its 4f electrons held in the core, so their moment and levels are left out. Its PAW file is pslibrary's, regenerated with an added f projector that was set by agreement with VASP.", "The ground state's values with spin–orbit coupling are our DFT code's without it, plus the changes that VASP finds in r²SCAN, since our DFT code can't add it with our PAW files that hold 4f electrons in the core."], "values": {"surface_energy_J_per_m2": 1.21, "work_function_eV": 4.01, "tensile_surface_stress_averaged_over_directions_N_per_m": 1.7, "outer_atoms_move_out_from_slab_middle_A": {"Tb": -0.17, "Ge": -0.06}}, "structure": {"cell": {"a": 4.27, "b": 8.844, "c": 16.072}, "sites": [["Tb", "4g", 0, 0.2397, 0], ["Tb", "4i", 0, 0, 0.206], ["Ir", "8l", 0, 0.2484, 0.3547], ["Ge", "4i", 0, 0, 0.4225], ["Ge", "4j", 0.5, 0, 0.0767], ["Ge", "8l", 0, 0.3458, 0.201]], "relaxed_in": "r²SCAN", "starting_structure": "a measured one from the Crystallography Open Database", "slab": {"atoms": 64, "thickness_A": 13.4, "surface_cell": {"a": 8.84, "b": 11.19, "gamma": 113.3}}}, "ground_state": {"method": "r²SCAN", "program": "our DFT code", "energy_above_hull_meV_per_atom": 0, "magnetic_order_without_4f_moments": "none"}, "run_times": {"this_property": ["The learned potential PET-OMat, first guess at the structure, which DFT may not use (16 atoms): 8 s on 4 vCPUs (AMD EPYC).", "The learned potential PET-OMat, screening and relaxations of candidate slabs, 3 runs (at most 112 atoms): from 39 s (1 face) to 6.9 min (14 faces) on 16 vCPUs (AMD EPYC), summing to 8.5 min.", "Our DFT code, r²SCAN relaxation in a fixed cell, 4 runs (cell with vacuum): from 47 s (32 atoms, 45 k-points, 5 steps) to 3.5 min (64 atoms, 25 k-points, 6 steps) on 16 vCPUs, summing to 7.8 min.", "Our DFT code, r²SCAN single point, 8 runs: from 47 s (32 atoms, 91 k-points, cell with vacuum) to 2.5 min (16 atoms, 868 k-points) on 16 vCPUs, summing to 12 min.", "Together these used 7.5 vCPU-hours.", "These runs were for 4 cuts of its faces together."]}}